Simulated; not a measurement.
{"formula": "Y7Zn", "space_group": "P4/mmm", "property": "a calculation that gave no result", "of": {"calculation": "magnetocrystalline anisotropy", "settings": {"functional": "r2SCAN", "self-consistent": false}}, "method": {"name": "magnetocrystalline anisotropy, for the crystal as relaxed in r²SCAN", "program": "dft"}, "caution": "The crystal's structure or ground state is in some doubt; see the notes after the results.", "structure": {"cell": {"a": 3.604, "c": 18.958}, "sites": [["Y", "1a", 0, 0, 0], ["Y", "2g", 0, 0, 0.2699], ["Y", "2h", 0.5, 0.5, 0.1362], ["Y", "2h", 0.5, 0.5, 0.4075], ["Zn", "1b", 0, 0, 0.5]], "relaxed_in": "r²SCAN", "starting_structure": "a calculated one from the Alexandria database"}, "ground_state": {"method": "r²SCAN", "program": "dft", "energy_above_hull_meV_per_atom": 41, "magnetic_order": "antiferromagnetic"}, "notes_on_the_results": {"notes": ["The anisotropy is not settled, since the spins' response to spin–orbit coupling could not be solved.", "The remaining notes are on the crystal's structure and ground state.", "DFT often gives a metal weak moments that the real one lacks, so this one's may not be real.", "In its magnetic order, a distortion shifts atoms by up to 0.02 Å, which is averaged out in the structure that is given."]}, "run_times": {"this_calculation": ["r²SCAN single point with force-theorem magnetic anisotropy, stopped by an error (16 atoms, 90 k-points, spin-polarised): 8.1 min on 16 vCPUs (AMD EPYC)."]}}